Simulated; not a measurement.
{"formula": "CaSiN2", "space_group": "Pbca", "property": "the gap in a hybrid whose share of exact exchange follows the crystal's screening", "method": {"name": "a dielectric-dependent hybrid, starting from the crystal as relaxed in r²SCAN", "program": "dft", "run_in": "DD-r²SCANH", "in_general": "DD-r²SCANH is r²SCAN with a share 1/ε∞ of exact exchange at every range. Elements beyond Ni bring spin–orbit coupling, except beside some lanthanides. Zero-point motion, narrowing wide gaps by up to 1 eV, is omitted. Allowing for both, over 39 solids (Riemelmoser et al., 2026, Nat. Commun. 17, 8323) its mean error was 0.1 eV for gaps under 4.5 eV and 0.4 above. HSE06 rivals it only below 2 eV. The DFT code gives the permittivity and the levels, and our own scripts find the band edges among them.", "caveats": ["This hybrid has no fitted number, but its authors chose r²SCAN as its base by agreement with measured band gaps, and this crystal may have been among those compared."]}, "notes": ["The DFT code calculated the crystal as relaxed in r²SCAN, with no atom moved, in the dielectric-dependent hybrid DD-r²SCANH, which here is r²SCAN with 21.6% exact exchange at every range."], "structure": {"cell": {"a": 5.121, "b": 10.196, "c": 14.788}, "sites": [["Ca", "8c", 0.1521, 0.2257, 0.1875], ["Ca", "8c", 0.241, 0.509, 0.5651], ["Si", "8c", 0.1837, 0.23, 0.4373], ["Si", "8c", 0.2272, 0.5163, 0.812], ["N", "8c", 0.0949, 0.5232, 0.2156], ["N", "8c", 0.1486, 0.7231, 0.0354], ["N", "8c", 0.1953, 0.5732, 0.4091], ["N", "8c", 0.2234, 0.1799, 0.8382]], "relaxed_in": "r²SCAN", "starting_structure": "a measured one from the Crystallography Open Database"}, "values": {"band_gap_by_DD-r²SCANH_in_eV": 5.56, "excess_of_the_least_direct_gap_over_the_band_gap_by_DD-r²SCANH_in_eV": 0, "electronic_permittivity_by_r²SCAN": 4.62}, "notes_on_the_results": {"notes": ["That share is the inverse of the electronic permittivity, which by perturbation theory in r²SCAN is 4.62, the mean of the principal values 4.59, 4.60 and 4.67.", "Band gap in DD-r²SCANH, without spin–orbit coupling: 5.56 eV, direct, at Γ."]}, "run_times": {"this_calculation": ["r²SCAN DFPT permittivity and Born charges with their ground state (64 atoms, 16 k-points, further k-points of its own for the field's response): 49 s on 16 vCPUs (AMD EPYC).", "r²SCAN-based global hybrid single point with band energies (64 atoms, 8 k-points, bands at 5 k-points): 5.2 min on 32 vCPUs (AMD EPYC).", "Together these used 3.0 vCPU-hours."]}}